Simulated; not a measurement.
{"formula": "Y2AuAl6Si4", "space_group": "R-3m", "property": "optical response and colour of a metal", "method": {"name": "r²SCAN", "program": "dft", "known_error": "In our tests on 21 metals, its reflectance near 633 nm missed the measured one by 4 percentage points in the median, but by 19 to 28 in copper, TiN and AuAl₂, and in an earlier test by 38 in VN."}, "notes": ["The spectrum is that of independent particles, without local fields or spin–orbit coupling. The free electrons' damping isn't calculated, but taken as 0.1 eV. The transitions between bands are smeared by 0.1 eV, and their lifetimes, which would smooth peaks and dips, are left out.", "A reflectance is a flat surface's at normal incidence, and the colour is that of its mirror reflection in daylight. They and ε are means over polarisations. The film is free-standing and has that mean ε, and the sunlight is AM1.5G. The sphere is far smaller than the wavelength, and a value for a range is a mean over photon energy. The dip is the lowest clear local minimum from 390 to 750 nm, and its place is only rough.", "The lowest plasmon is taken as the first energy at which ε₁ rises through zero with an ε₂ under 2, or under 5 if that zero is sharp. The strongest peak of energy loss can lie far higher. Over 8 eV ε₁ often grazes zero, so the plasmon can be many eV wide, and another zero could have counted. Its energy hasn't been tested against measurement."], "values": {"unscreened_plasma_energy_of_free_electrons_eV": 4.12, "least_unscreened_plasma_energy_over_polarisations_eV": 1.39, "polarisation_of_plasmon_and_onset": "across c", "lowest_plasmon_eV": 15.53, "interband_onset_eV": null, "reflectance_percent": {"450 nm": 48, "550 nm": 48, "633 nm": 51, "650 nm": 50}, "permittivity_at_633_nm": {"ε1": 7.7, "ε2": 21}, "dip_in_reflectance": {"wavelength_nm": 480, "reflectance_percent": 47}, "interband_ε2": {"0.5 eV": 16, "0.75 eV": 20, "1 eV": 16, "1.25 eV": 13, "1.5 eV": 17, "2 eV": 20, "3 eV": 16, "5 eV": 10}, "colour_CIELAB": {"L*": 75, "a*": 2, "b*": 2, "C*": 2}, "sunlight_absorbed_by_an_opaque_piece_percent": 49, "daylight_through_a_10_nm_film_percent": 24, "width_of_hyperbolic_range_eV": 0.48, "absorption_of_a_small_sphere_in_water_um2_per_um3": {"400 to 700 nm": 12, "700 to 1350 nm": 6.4}, "mean_interband_ε2_from_800_to_2500_nm": 16}, "structure": {"cell": {"a": 4.182, "c": 50.526}, "sites": [["Y", "6c", 0, 0, 0.4343], ["Au", "3a", 0, 0, 0], ["Al", "6c", 0, 0, 0.0514], ["Al", "6c", 0, 0, 0.1852], ["Al", "6c", 0, 0, 0.3171], ["Si", "6c", 0, 0, 0.1354], ["Si", "6c", 0, 0, 0.2664]], "relaxed_in": "r²SCAN", "starting_structure": "a calculated one, made by putting other elements into a structure from the Materials Project or the Crystallography Open Database and relaxing it with the learned potential PET-OMat"}, "ground_state": {"method": "r²SCAN", "program": "dft", "energy_above_hull_meV_per_atom": 0, "magnetic_order": "none"}, "notes_on_the_results": {"notes": ["The free electrons' plasma energy is 4.12 eV (5.0 across c and 1.4 along c). The plasmon is given for light polarised across c, where the crystal conducts best. That polarisation's ε₁ first rises through zero at 1.21 eV, but with an ε₂ of 10 that is too damped to count as a plasmon. The lowest zero that is sharp, or has little loss, is the plasmon at 15.53 eV.", "Up to 8 eV, the mean ε₂ of the transitions between bands has local peaks of 21 at 1.9 eV and 20 at 4.0 eV. For light polarised across c, the ε₂ of the transitions between bands is already over 1 at 0.3 eV, the lowest energy that is looked at, so no onset is given. A clear window, in which it stays under 1 just above the plasmon, is looked for only where the plasmon lies under 5 eV.", "Between 0.5 and 5 eV, a small sphere of it in water absorbs with its most prominent peak at 1.17 eV, where its cross-section for each volume is 9.0 μm² per μm³ and ε is −2.4 + 10i for the polarisation that absorbs most. By 5 eV that cross-section has risen further, to 44. The sphere's plasmon needs ε₁ near −3.5 and a small ε₂.", "From 0.40 eV to 0.88 eV the crystal is hyperbolic: ε₁ is negative for one polarisation and positive for another, and in both larger in size than ε₂. The loss matters least at 0.48 eV, where ε is −77 + 37i across c and 25 + 17i along c. Its lower end is set by the positive ε₁, and just beyond it ε is 15 + 17i along c. Its upper end is set by the negative ε₁, and just beyond it ε is −18 + 18i across c."]}, "run_times": {"this_property": ["r²SCAN single point with independent-particle optics (13 atoms, 256 k-points, 123 bands, k·p interpolation between the k-points): 78 s on 4 vCPUs (AMD EPYC)."]}}